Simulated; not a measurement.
{"formula": "Sr8In2Sn", "space_group": "C2/m", "property": "orbital make-up of the electronic states", "method": {"name": "r²SCAN, with Löwdin's projections of the states", "program": "our DFT code", "known_error": "In our tests on 61 crystals, our DFT code and VASP agreed within 0.05 eV on a centre and 1 point on a share nine times in ten, but another choice of orbitals often changes a share by 10 to 60% of itself, and typically moves a centre by 0.1 eV, or by 0.3 for an early metal's d and 0.7 for a metal's p."}, "notes": ["Our DFT code projects the states on free atoms' orbitals, made orthogonal by Löwdin's method, and our own script averages over energy, so counts and shares are approximate.", "A shell's centre is the mean energy of the middle 80% of its filled states, over all its element's atoms, and its marks are the means around their 10% and 90% points. Its count includes its share of the bonds, so a formally empty shell has one too.", "Energies are from the Fermi level, and states are counted down to −17 eV. A shell may have gaps between its marks, so its centre is a mean and needn't be a level. Weight in a distant band can pull a mark far out, and the centre too.", "Densities of states are of both spins, and are converged to about 5%, except beside narrow peaks and in dips. Those at the Fermi level are averaged over about 0.1 eV, so beside a steep edge they take in its tail.", "The rest of the states lies in shells that aren't named, such as most elements' outer s, or in no orbital, as between the atoms. Most metals' empty p shells aren't projected on, so their neighbours' counts and shares take in part of that weight.", "The empty d shell of Sr is projected on for the shares, and not for the counts.", "The d shell of Sr is wide enough to take in part of the neighbours' states, so its weight at the Fermi level can be too high.", "These states are calculated without spin–orbit coupling, which would split In 5p and Sn 5p."], "caution": "The crystal's structure or ground state is in some doubt; see the notes after the results.", "structure": {"cell": {"a": 20.481, "b": 5.784, "c": 8.1, "beta": 109.66}, "sites": [["Sr", "4i", 0.0967, 0, 0.4424], ["Sr", "4i", 0.1657, 0, 0.9581], ["Sr", "4i", 0.2948, 0, 0.6936], ["Sr", "4i", 0.4727, 0, 0.2122], ["In", "4i", 0.3201, 0, 0.3027], ["Sn", "2a", 0, 0, 0]], "relaxed_in": "r²SCAN", "starting_structure": "a calculated one from the Alexandria database"}, "values": {"filled_shells": {"In 5s": {"electrons_per_atom": 1.6, "centre_eV": -5.23, "lower_mark_eV": -5.6, "upper_mark_eV": -3.5}, "In 5p": {"electrons_per_atom": 3.8, "centre_eV": -1.06, "lower_mark_eV": -2.2, "upper_mark_eV": -0.5}, "Sn 5s": {"electrons_per_atom": 1.7, "centre_eV": -7.07, "lower_mark_eV": -7.2, "upper_mark_eV": -5.5}, "Sn 5p": {"electrons_per_atom": 4.3, "centre_eV": -1.62, "lower_mark_eV": -2.5, "upper_mark_eV": -0.8}}, "states_at_the_fermi_level_per_eV_per_atom": 0.35, "mean_states_per_eV_per_atom_in_ranges_from_the_fermi_level": {"−1.5 to 0 eV": 0.74, "−0.3 to 0 eV": 0.31, "0 to 0.3 eV": 0.4, "0 to 1.5 eV": 0.94}, "shares_at_the_fermi_level_percent": {"Sr 4d": 71, "In 5p": 8, "Sn 5p": 4, "In 5s": 1, "the rest": 16}, "states_at_the_fermi_level_per_eV_per_atom_of_its_element": {"Sr 4d": 0.35, "In 5s": 0.015, "In 5p": 0.16, "Sn 5s": 0.018, "Sn 5p": 0.14}}, "ground_state": {"method": "r²SCAN", "program": "our DFT code", "energy_above_hull_meV_per_atom": 28, "magnetic_order": "ferromagnetic"}, "notes_on_the_results": {"notes": ["Within 1.5 eV of the Fermi level the density of states, per eV and atom and averaged over about 0.1 eV, is highest (1.41) at −0.70 eV. It stays above half of that from −1.48 to −0.53 eV. Within 1.5 eV of the Fermi level it is lowest (0.30) at −0.20 eV.", "The remaining notes are on the crystal's structure and ground state.", "DFT often gives a metal weak moments that the real one lacks, so this one's may not be real."]}, "run_times": {"this_property": ["Our DFT code, r²SCAN single point with density of states, 2 runs (11 atoms, 245 k-points, 1,296-point k-mesh for the density of states, spin-polarised): 4.3 to 4.8 min each on 16 vCPUs (AMD EPYC).", "Of these, the runs added for the analysis of the shells (methods run: r²SCAN) used 70 vCPU-minutes.", "Of these, the runs added for the analysis of the Fermi level (methods run: r²SCAN) used 77 vCPU-minutes.", "A calculation may also rest on runs that weren't added for it."]}}